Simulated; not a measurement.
{"formula": "Cs2SnIBrCl2", "space_group": "I4mm", "property": "refractive index and optical absorption", "method": {"name": "r²SCAN+rVV10 by independent particles, moved to HSE06's gap, without excitons, local fields, phonons or spin–orbit coupling", "program": "dft", "known_error": "In our tests on 54 crystals with direct gaps over 1.2 eV, it missed the refractive index measured below the gap by 3% on average, while Abbe numbers were about a quarter too high, and absorption near the edge was often only half the measured."}, "notes": ["If p, d or f levels of I form a band edge, spin–orbit coupling mixes them, which can shrink the spread between polarisations.", "The onsets share the error of HSE06's gap. In our tests on 31 oxides and halides of Zn, Cd, Ga, In, Ge, Sn or Sb, HSE06's gap was nearly always narrower than the measured one, by 0.55 eV on average.", "If this is a halide perovskite, its gap with the coupling is far too narrow: in our tests by 0.5 eV with germanium, and in static cubic cells by 1.1 to 2.1 with tin and 1.5 with lead.", "Coordinates of k are in the reciprocal axes of the conventional cell.", "The remaining notes are on the crystal's structure and ground state.", "The gap of a halide in r²SCAN+rVV10 is typically 25 to 35% too narrow, by our tests.", "With spin–orbit coupling a gap in r²SCAN+rVV10 is usually too narrow, so it needn't be nearer the real one than the gap without."], "caution": "Some of these results are doubtful; see the notes after them.", "values": {"refractive_index_at_long_wavelengths": 2.01, "electronic_permittivity": 4.04, "refractive_index_at_589_nm": 2.47, "refractive_index_at_589_nm_by_polarisation": {"across c": 2.64, "along c": 2.09}, "birefringence_at_long_wavelengths": 0.041, "birefringence_at_589_nm": 0.549, "abbe_number": null, "onset_of_direct_absorption_at_1_per_μm_eV": 2.03, "onset_above_band_gap_eV": 0.0, "onset_of_direct_absorption_at_10_per_μm_eV": 3.09, "direct_absorption_at_589_nm_per_μm": 5.6, "efficiency_of_an_ideal_solar_cell_0.5_μm_thick_by_direct_absorption_percent": 22.1}, "structure": {"cell": {"a": 5.534, "c": 18.399}, "sites": [["Cs", "2a", 0, 0, 0], ["Cs", "2a", 0, 0, 0.2648], ["Sn", "2a", 0, 0, 0.6239], ["I", "2a", 0, 0, 0.7986], ["Br", "2a", 0, 0, 0.4664], ["Cl", "4b", 0, 0.5, 0.1272]], "relaxed_in": "r²SCAN+rVV10", "starting_structure": "a calculated one from the Open Quantum Materials Database"}, "ground_state": {"method": "r²SCAN+rVV10", "program": "dft", "energy_above_hull_meV_per_atom": 7, "magnetic_order": "none"}, "notes_on_the_results": {"notes": ["Every transition is moved up by 0.39 eV, which makes the least direct gap 2.03 eV, as in HSE06. That is also its band gap.", "The transition across r²SCAN+rVV10's least direct gap, at the zone-boundary point k = (0.5, 0.5, 0), is allowed: its Kane energy 2|p|²/m is 3.16 eV, as a mean over polarisations (4.7 across c and 0.00 along c). Another strong transition lies only 0.11 eV higher, and isn't counted.", "Some polarisation reaches 1 per μm at 2.03 eV, and at 3.08 eV all of them do, a spread of 1.05 eV. By axis, it is first reached at 2.03 eV across c and 3.08 eV along c.", "Up to 9 eV, the mean ε₂, smoothed by 0.1 eV, has 7 peaks, of which the lowest in energy and the most prominent are 1.7 at 2.3 eV, 2.3 at 3.6 eV, 3.2 at 5.1 eV and 3.4 at 7.3 eV.", "Light of 589 nm lies above the direct gap, so the index there is the real part of a complex one, which we haven't tested and which can change fast with the wavelength. The mean index doesn't rise from 656 nm to 486, where it is 2.24 and 2.11, so it has no Abbe number.", "Sunlight (AM1.5G) offers 14.0 mA/cm² above the band gap of 2.03 eV, of which a film 500 nm thick on a mirror, with no reflection at its front, absorbs 13.9. With only the radiative loss of a perfect absorber with that gap, a film's efficiency would be 22.1%.", "Spin–orbit coupling, which is left out, narrows the least direct gap by 0.18 eV, and may move the onsets by as much. The absorption at 589 nm could then be much stronger."]}, "run_times": {"this_property": ["HSE06 single point with band energies (7 atoms, 32 k-points, bands at 1 k-point): 19 s on 16 vCPUs (Intel Xeon).", "r²SCAN+rVV10 single point with independent-particle optics (7 atoms, 75 k-points, 83 bands, k·p interpolation between the k-points): 31 s on 4 vCPUs (Intel Xeon).", "r²SCAN+rVV10 single point with independent-particle optics (7 atoms, 75 k-points, 1 k-point for the optics, 16 empty bands): 51 s on 4 vCPUs (Intel Xeon).", "Together these used 11 vCPU-minutes."]}}